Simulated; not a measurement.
{"formula": "CuZn2AlSe4", "space_group": "I-42m", "property": "point defect", "of": {"defect": "Mg on Al's site"}, "method": {"name": "HSE06 supercell at one k-point, with the atoms held where r²SCAN left them after a search in PBEsol, and corrected for its size", "program": "VASP 6.6.1, with our DFT code for the band gap and the permittivities, and pydefect 0.10.1 for the correction", "known_error": "Only two deep acceptors' levels were checked, which were 0.06 and 0.13 eV deeper than measured."}, "notes": ["Charges from +1 to −1 were calculated, in a supercell of 48 atoms whose images lie 10.5 Å apart. There, at one mean-value k-point, away from Γ, VASP relaxed six defect structures with PBEsol, and then, with r²SCAN, the best at each charge that the defect held. A relaxation stops, often at its first step in the second functional, once it is predicted to gain under 4 meV more in the first or 8 meV in the second, and that gain is counted. One that runs out of steps may have up to 50 meV left. The size correction (after Kumagai and Oba) uses a static permittivity of 9.3.", "Only the nearest neighbours are listed, so longer bonds may be left out.", "The remaining notes are on the crystal's structure and ground state.", "r²SCAN puts Cu's and Ag's filled d levels too high, so such a compound's gap is typically 0.6 to 1.1 eV too narrow, and can close."], "caution": "Some of these results are doubtful; see the notes after them.", "structure": {"cell": {"a": 5.633, "c": 11.182}, "sites": [["Cu", "2a", 0, 0, 0], ["Zn", "4d", 0, 0.5, 0.25], ["Al", "2b", 0, 0, 0.5], ["Se", "8i", 0.2485, 0.2485, 0.3781]], "relaxed_in": "r²SCAN", "starting_structure": "a calculated one, made by putting other elements into a structure from the Materials Project or the Crystallography Open Database and relaxing it with the learned potential PET-OMat"}, "values": {"host_band_gap_eV": 2.24, "stable_charges": [0, -1], "transition_levels": [{"charges": "0/-1", "above_valence_band_eV": null, "below_conduction_band_eV": null}]}, "ground_state": {"method": "r²SCAN", "program": "our DFT code", "energy_above_hull_meV_per_atom": 0, "magnetic_order": "none"}, "notes_on_the_results": {"notes": ["VASP then ran HSE06 on two of the defect's structures and on the perfect cell, with the atoms held. Those are the states that were stable in r²SCAN or might become so, and the hybrid hasn't tested any other charge. The valence-band top is the perfect cell's highest level, moved by r²SCAN's step from its k-point to the true top, and the gap of 2.2 eV is HSE06's by our DFT code.", "A carrier is widely spread in the hybrid. In so small a cell its exchange with itself and the size correction then make its level too deep, so that isn't settled. In our tests such acceptors came out 0.15 to 0.35 eV deeper than measured.", "As the Fermi level rises through the gap, the defect's charge goes from 0 to −1. (0/−1) isn't settled, and came out 0.27 eV above the valence-band top and 1.97 eV below the conduction-band bottom. No positive state was found to be stable in the gap.", "Counting from the valence-band top, the study from r²SCAN's energies, in the same gap, has (0/−1) shallow, about 0.11 eV from the valence-band top by a hydrogen-like model.", "At a charge of −1, it has 4 Se at 2.51 Å, where Al had 4 Se at 2.40 Å. At a charge of 0, with one unpaired electron and 42% of the atoms' spin on two Cu and two Se, it has 4 Se at 2.52 Å, where Al had 4 Se at 2.40 Å.", "At a charge of 0 a carrier has a wide orbital, which in so small a cell gains up to 0.12 eV too much by exchange with itself, so it may be bound that much less."]}, "run_times": {"this_property": ["Our DFT code, r²SCAN single point (8 atoms, 75 k-points): 11 s on 4 vCPUs (AMD EPYC).", "Our DFT code, HSE06 single point (8 atoms, 75 k-points): 30 s on 16 vCPUs (AMD EPYC).", "Our DFT code, r²SCAN single point with band energies (8 atoms, 5×5×5 k-mesh, bands at 4 k-points): 12 s on 4 vCPUs (AMD EPYC).", "Our DFT code, r²SCAN DFPT Γ-point phonons, permittivity and Born charges with their ground state (8 atoms, 147 k-points, further k-points of its own for the field's response): 46 s on 16 vCPUs (AMD EPYC).", "pydefect, finite-size charge corrections, 6 runs: 2 s each on 4 vCPUs (AMD EPYC), summing to 12 s.", "Its runs, timed or not, include those on the perfect crystal, and the semilocal search for the defect's structures."]}}